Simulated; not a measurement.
{"formula": "Au2Bi2Sb", "space_group": "R-3m", "property": "electric field gradients and quadrupole couplings", "method": {"name": "r²SCAN+rVV10", "program": "dft", "known_error": "These runs use's own PAW data, which differ from the ground state's."}, "notes": ["Spin–orbit coupling is left out, which can move the gradients at and beside Au, Bi and Sb. In our tests it moved some heavy elements' by next to nothing, and Bi's in Bi₂Se₃ by over half."], "caution": "Some of these results are doubtful; see the notes after them.", "values": {"sites": {"Au": {"Vzz_1e21_V_per_m2": 4.26, "asymmetry": 0.0, "isotope": "197Au", "quadrupole_coupling_size_MHz": 56.4, "highest_NQR_line_MHz": 28.2}, "Bi": {"Vzz_1e21_V_per_m2": -2.06, "asymmetry": 0.0, "Vzz_axis": "along c", "isotope": "209Bi", "quadrupole_coupling_size_MHz": 21.0, "highest_NQR_line_MHz": 3.51}, "Sb": {"Vzz_1e21_V_per_m2": 3.09, "asymmetry": 0.0, "isotope": "121Sb", "quadrupole_coupling_size_MHz": 40.6, "highest_NQR_line_MHz": 12.2}}}, "structure": {"cell": {"a": 4.187, "c": 25.252}, "sites": [["Au", "6c", 0, 0, 0.393], ["Bi", "6c", 0, 0, 0.2106], ["Sb", "3a", 0, 0, 0]], "relaxed_in": "r²SCAN+rVV10", "starting_structure": "a calculated one from the Alexandria database"}, "ground_state": {"method": "r²SCAN+rVV10", "program": "dft", "energy_above_hull_meV_per_atom": 40, "magnetic_order": "none"}, "notes_on_the_results": {"notes": ["The gradients are for atoms at rest. Vzz is the tensor's principal value of largest size. A coupling is the size of eQVzz/h, for the isotope's tabulated quadrupole moment Q (Stone, IAEA, INDC(NDS)-0833, 2021, and for Bi arXiv:2503.19488).", "At Bi, a coarser mesh of k-points changes the gradient by 10%.", "By Löwdin's projections in the DFT code, Bi's p orbital along the axis of Vzz holds 1.05 electrons, and the two across it 1.07 each on average. These counts move charge from anions to cations, so they compare only between sites with like neighbours, and to about 0.03 electron. In our tests an imbalance of under 0.2 electron followed the gradient poorly.", "The gradient at Au is less sure than the known error says. Those of linear gold(I) were 11 to 38% too small, and those of square-planar gold(III) up to 1.9 mm/s off, most of all where the measured one is near zero.", "At Au and Sb, a coarser mesh of k-points may change the gradient by up to a quarter, or by 0.04 × 10²¹ V/m² where it is small."]}, "run_times": {"this_property": ["r²SCAN+rVV10 single point with electric field gradients (5 atoms, 3,200 k-points): 96 s on 4 vCPUs (Intel Xeon).", "r²SCAN+rVV10 single point with electric field gradients on a coarser k-mesh as a check (5 atoms, 1,350 k-points): 13 s on 4 vCPUs (Intel Xeon).", "r²SCAN+rVV10 single point (5 atoms, 722 k-points): 17 s on 4 vCPUs (AMD EPYC).", "Together these used 8.4 vCPU-minutes."]}}